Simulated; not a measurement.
{"material": "AlN/Al₀.₅Ga₀.₅N on AlN(10−10)", "family": "junctions of wurtzite nitrides and oxides", "design": {"substrate": "AlN", "face": "10-10", "first": "AlN", "second": "Al0.5Ga0.5N"}, "junction": "AlN/Al₀.₅Ga₀.₅N on AlN(10−10)", "substrate": "AlN", "face": "10-10", "method": "VASP. Each layer is strained to the substrate's lattice and relaxed in r²SCAN+rVV10. Its band edges are HSE06's, plus the shift that spin–orbit coupling gives the valence edge in r²SCAN. A superlattice of the two, relaxed in r²SCAN, lines them up. An alloy's conduction edge is the centre of its lowest unfolded valley.", "check_against_measurements": {"summary": "Against ten measured wurtzite junctions, all with GaN or ZnO as one side, changes in the barrier for holes were worse than predicting none. That comes from ScAlN on GaN, which missed a second-hand value (Jin et al., 2020, as quoted by Lonergan et al., 2026) by 0.79 eV. Our DFT code gives the same barrier within 0.01, and the cause is unchecked. Scandium was left out of these rules after that was seen. The other nine missed by 0.07 on average, where their measured barriers average only 0.11 and none is over 0.25, so they miss the bar too. Of four barriers for electrons, two came out at about half the measured value, and one at over twice it. Larger barriers are unchecked, and the gaps weren't scored.", "properties": {"barrier for electrons": {"bar": "missed, with only four measured junctions against the six needed, which were 0.18 eV off on barriers that average 0.33", "least_change_taken_as_resolved": "0.35 eV"}, "barrier for holes": {"bar": "missed, with an error in a change of 0.25 eV, or 0.09 without one junction with scandium, where predicting no change has 0.17 and the bar is half of that", "least_change_taken_as_resolved": "0.35 eV"}}, "failed": {"barrier for holes, counting one junction with scandium, which was then left out of the family": "an error in a change of 0.25 eV, against a bar of 0.09 and 0.17 for predicting no change"}}, "limits": "The atoms are at rest and the interfaces abrupt. Each layer is taken as coherent and uniform, whether or not it could be grown so. This method's gaps are mostly too small, by up to about 0.3 eV in cubic III–V compounds, 0.5 in cubic II–VI ones and 0.9 in ZnO, so it can close a narrow gap that is really open. An alloy's small cell can split its top valence bands without any strain, which lifts its valence edge. The small cell also mixes the valleys, so the conduction edge can lie 0.3 eV above the cell's lowest level, and is then uncertain by about 0.1.", "definition": "A barrier is the step in energy that a carrier meets in passing from the first layer into the second, as the mean of the superlattice's two interfaces. For electrons it is the second layer's conduction edge less the first's, and for holes the first layer's valence edge less the second's.", "barriers_eV": {"HSE06": {"electrons": -0.707, "holes": -0.458}, "HSE06 with spin–orbit coupling": {"electrons": -0.707, "holes": -0.458}}, "alignment_as_calculated": "of type I, with both carriers in the second layer", "first_layer": {"material": "AlN", "cell": "four atoms", "unstrained_a_by_Vegards_law_A": 3.102, "mean_strain_in_plane_percent": 0.0, "strain_along_growth_axis_percent": 0.01, "mean_tensile_stress_in_plane_GPa": 0.0, "mean_bond_lengths_A": {"Al–N": 1.888}, "band_gap_eV": {"HSE06": 5.636, "HSE06 with spin–orbit coupling": 5.635}, "HSE06_valleys_above_conduction_edge_eV": {"Γ": [0.0], "U": [0.67, 0.67, 0.67], "K": [0.71], "M": [1.55, 1.55, 1.55]}, "r2SCAN_splitting_of_top_two_valence_bands_eV": 0.223, "structure_before_relaxing": {"cell_A": [[4.97, 0.0, 0.0], [0.0, 3.102, 0.0], [0.0, -1.551, 2.686]], "symbols": ["Al", "N", "Al", "N"], "positions_A": [[1.242, -0.0, 1.791], [3.106, -0.0, 1.791], [3.728, 1.551, 0.895], [0.621, 1.551, 0.895]]}, "structure_after_relaxing": {"cell_A": [[4.97, 0.0, 0.0], [0.0, 3.102, 0.0], [0.0, -1.551, 2.687]], "symbols": ["Al", "N", "Al", "N"], "positions_A": [[1.226, 0.0, 1.791], [3.123, -0.0, 1.791], [3.711, 1.551, 0.895], [0.638, 1.551, 0.896]]}}, "second_layer": {"material": "Al0.5Ga0.5N", "cell": "one special quasirandom structure of 32 atoms", "unstrained_a_by_Vegards_law_A": 3.142, "mean_strain_in_plane_percent": -1.68, "strain_along_growth_axis_percent": 1.04, "mean_tensile_stress_in_plane_GPa": -7.6, "mean_bond_lengths_A": {"Al–N": 1.879, "Ga–N": 1.929}, "band_gap_eV": {"HSE06": 4.471, "HSE06 with spin–orbit coupling": 4.47}, "HSE06_valleys_above_conduction_edge_eV": {"Γ": [0.0], "U": [1.38, 1.49, 1.39], "K": [1.91], "M": [1.93, 2.3, 1.95]}, "r2SCAN_splitting_of_top_two_valence_bands_by_strain_and_the_cells_low_symmetry_eV": 0.047, "structure_before_relaxing": {"cell_A": [[9.94, 0.0, 0.0], [0.0, 6.204, 0.0], [0.0, -3.102, 5.498]], "symbols": ["Al", "N", "Al", "N", "Al", "N", "Al", "N", "Al", "N", "Ga", "N", "Ga", "N", "Al", "N", "Ga", "N", "Ga", "N", "Ga", "N", "Ga", "N", "Al", "N", "Ga", "N", "Ga", "N", "Al", "N"], "positions_A": [[1.242, -0.0, 1.833], [3.106, -0.0, 1.833], [3.728, 1.551, 0.916], [0.621, 1.551, 0.916], [1.242, -1.551, 4.581], [3.106, -1.551, 4.581], [3.728, -0.0, 3.665], [0.621, -0.0, 3.665], [1.242, 3.102, 1.833], [3.106, 3.102, 1.833], [3.728, 4.653, 0.916], [0.621, 4.653, 0.916], [1.242, 1.551, 4.581], [3.106, 1.551, 4.581], [3.728, 3.102, 3.665], [0.621, 3.102, 3.665], [6.212, -0.0, 1.833], [8.076, -0.0, 1.833], [8.698, 1.551, 0.916], [5.591, 1.551, 0.916], [6.212, -1.551, 4.581], [8.076, -1.551, 4.581], [8.698, -0.0, 3.665], [5.591, -0.0, 3.665], [6.212, 3.102, 1.833], [8.076, 3.102, 1.833], [8.698, 4.653, 0.916], [5.591, 4.653, 0.916], [6.212, 1.551, 4.581], [8.076, 1.551, 4.581], [8.698, 3.102, 3.665], [5.591, 3.102, 3.665]]}, "structure_after_relaxing": {"cell_A": [[9.94, 0.0, 0.0], [0.0, 6.204, 0.0], [0.0, -3.102, 5.499]], "symbols": ["Al", "N", "Al", "N", "Al", "N", "Al", "N", "Al", "N", "Ga", "N", "Ga", "N", "Al", "N", "Ga", "N", "Ga", "N", "Ga", "N", "Ga", "N", "Al", "N", "Ga", "N", "Ga", "N", "Al", "N"], "positions_A": [[1.244, 0.004, 1.835], [3.114, 0.033, 1.862], [3.679, 1.555, 0.913], [0.706, 1.553, 0.902], [1.242, -1.558, 4.584], [3.122, -1.558, 4.595], [3.679, -0.008, 3.662], [0.696, -0.036, 3.634], [1.235, 3.099, 1.844], [3.1, 3.067, 1.871], [3.699, 4.647, 0.919], [0.685, 4.651, 0.947], [1.233, 1.561, 4.584], [3.16, 1.556, 4.556], [3.697, 3.109, 3.658], [0.626, 3.141, 3.631], [6.173, 0.011, 1.839], [8.096, 0.005, 1.845], [8.706, 1.558, 0.912], [5.556, 1.59, 0.921], [6.174, -1.554, 4.589], [8.108, -1.586, 4.58], [8.705, -0.006, 3.662], [5.547, -0.002, 3.656], [6.182, 3.094, 1.84], [8.061, 3.094, 1.888], [8.687, 4.643, 0.918], [5.628, 4.618, 0.922], [6.183, 1.556, 4.576], [8.122, 1.583, 4.573], [8.69, 3.105, 3.656], [5.566, 3.107, 3.609]]}}, "superlattice_before_relaxing": {"cell_A": [[9.94, 0.0, 0.0], [0.0, 6.204, 0.0], [0.0, 0.0, 21.745]], "symbols": ["Al", "N", "Al", "N", "Al", "N", "Al", "N", "Al", "N", "Al", "N", "Al", "N", "Al", "N", "Al", "N", "Al", "N", "Al", "N", "Al", "N", "Al", "N", "Al", "N", "Al", "N", "Al", "N", "Al", "N", "Al", "N", "Al", "N", "Al", "N", "Al", "N", "Al", "N", "Al", "N", "Al", "N", "Al", "N", "Al", "N", "Al", "N", "Al", "N", "Al", "N", "Al", "N", "Al", "N", "Al", "N", "Al", "N", "Al", "N", "Al", "N", "Al", "N", "Al", "N", "Ga", "N", "Ga", "N", "Al", "N", "Ga", "N", "Ga", "N", "Ga", "N", "Ga", "N", "Al", "N", "Ga", "N", "Ga", "N", "Al", "N", "Al", "N", "Al", "N", "Al", "N", "Al", "N", "Al", "N", "Ga", "N", "Ga", "N", "Al", "N", "Ga", "N", "Ga", "N", "Ga", "N", "Ga", "N", "Al", "N", "Ga", "N", "Ga", "N", "Al", "N"], "positions_A": [[1.226, -0.0, 1.791], [3.123, -0.0, 1.791], [3.711, 1.551, 0.895], [0.638, 1.551, 0.896], [1.226, 4.653, 4.478], [3.123, 4.653, 4.478], [3.711, 0.0, 3.582], [0.638, -0.0, 3.582], [1.226, 3.102, 7.165], [3.123, 3.102, 7.164], [3.711, 4.653, 6.269], [0.638, 4.653, 6.269], [1.226, 1.551, 9.851], [3.123, 1.551, 9.851], [3.711, 3.102, 8.955], [0.638, 3.102, 8.956], [1.226, 3.102, 1.791], [3.123, 3.102, 1.791], [3.711, 4.653, 0.895], [0.638, 4.653, 0.896], [1.226, 1.551, 4.478], [3.123, 1.551, 4.478], [3.711, 3.102, 3.582], [0.638, 3.102, 3.582], [1.226, 0.0, 7.165], [3.123, -0.0, 7.164], [3.711, 1.551, 6.269], [0.638, 1.551, 6.269], [1.226, 4.653, 9.851], [3.123, 4.653, 9.851], [3.711, -0.0, 8.955], [0.638, -0.0, 8.956], [6.196, -0.0, 1.791], [8.093, -0.0, 1.791], [8.681, 1.551, 0.895], [5.608, 1.551, 0.896], [6.196, 4.653, 4.478], [8.093, 4.653, 4.478], [8.681, 0.0, 3.582], [5.608, -0.0, 3.582], [6.196, 3.102, 7.165], [8.093, 3.102, 7.164], [8.681, 4.653, 6.269], [5.608, 4.653, 6.269], [6.196, 1.551, 9.851], [8.093, 1.551, 9.851], [8.681, 3.102, 8.955], [5.608, 3.102, 8.956], [6.196, 3.102, 1.791], [8.093, 3.102, 1.791], [8.681, 4.653, 0.895], [5.608, 4.653, 0.896], [6.196, 1.551, 4.478], [8.093, 1.551, 4.478], [8.681, 3.102, 3.582], [5.608, 3.102, 3.582], [6.196, 0.0, 7.165], [8.093, -0.0, 7.164], [8.681, 1.551, 6.269], [5.608, 1.551, 6.269], [6.196, 4.653, 9.851], [8.093, 4.653, 9.851], [8.681, -0.0, 8.955], [5.608, -0.0, 8.956], [1.244, 0.004, 12.581], [3.114, 0.033, 12.609], [3.679, 1.555, 11.66], [0.706, 1.553, 11.648], [1.242, 4.646, 15.33], [3.122, 4.646, 15.341], [3.679, 6.196, 14.409], [0.696, 6.168, 14.381], [1.235, 3.099, 12.591], [3.1, 3.067, 12.618], [3.699, 4.647, 11.666], [0.685, 4.651, 11.694], [1.233, 1.561, 15.33], [3.16, 1.556, 15.303], [3.697, 3.109, 14.404], [0.626, 3.141, 14.378], [6.173, 0.011, 12.586], [8.096, 0.005, 12.592], [8.706, 1.558, 11.659], [5.556, 1.59, 11.668], [6.174, 4.65, 15.336], [8.108, 4.618, 15.326], [8.705, 6.198, 14.409], [5.547, 6.202, 14.403], [6.182, 3.094, 12.587], [8.061, 3.094, 12.634], [8.687, 4.643, 11.665], [5.628, 4.618, 11.669], [6.183, 1.556, 15.323], [8.122, 1.583, 15.32], [8.69, 3.105, 14.403], [5.566, 3.107, 14.356], [1.244, 3.106, 18.08], [3.114, 3.135, 18.108], [3.679, 4.657, 17.159], [0.706, 4.655, 17.147], [1.242, 1.544, 20.829], [3.122, 1.544, 20.84], [3.679, 3.094, 19.908], [0.696, 3.066, 19.88], [1.235, 6.201, 18.09], [3.1, 6.169, 18.116], [3.699, 1.545, 17.165], [0.685, 1.549, 17.192], [1.233, 4.663, 20.829], [3.16, 4.658, 20.802], [3.697, 0.007, 19.903], [0.626, 0.039, 19.877], [6.173, 3.113, 18.085], [8.096, 3.107, 18.091], [8.706, 4.66, 17.158], [5.556, 4.692, 17.167], [6.174, 1.548, 20.835], [8.108, 1.516, 20.825], [8.705, 3.096, 19.908], [5.547, 3.1, 19.902], [6.182, 6.196, 18.086], [8.061, 6.196, 18.133], [8.687, 1.541, 17.164], [5.628, 1.516, 17.168], [6.183, 4.658, 20.822], [8.122, 4.685, 20.819], [8.69, 0.003, 19.902], [5.566, 0.005, 19.855]]}, "superlattice_after_relaxing": {"cell_A": [[9.94, 0.0, 0.0], [0.0, 6.204, 0.0], [0.0, 0.0, 21.745]], "symbols": ["Al", "N", "Al", "N", "Al", "N", "Al", "N", "Al", "N", "Al", "N", "Al", "N", "Al", "N", "Al", "N", "Al", "N", "Al", "N", "Al", "N", "Al", "N", "Al", "N", "Al", "N", "Al", "N", "Al", "N", "Al", "N", "Al", "N", "Al", "N", "Al", "N", "Al", "N", "Al", "N", "Al", "N", "Al", "N", "Al", "N", "Al", "N", "Al", "N", "Al", "N", "Al", "N", "Al", "N", "Al", "N", "Al", "N", "Al", "N", "Al", "N", "Al", "N", "Al", "N", "Ga", "N", "Ga", "N", "Al", "N", "Ga", "N", "Ga", "N", "Ga", "N", "Ga", "N", "Al", "N", "Ga", "N", "Ga", "N", "Al", "N", "Al", "N", "Al", "N", "Al", "N", "Al", "N", "Al", "N", "Ga", "N", "Ga", "N", "Al", "N", "Ga", "N", "Ga", "N", "Ga", "N", "Ga", "N", "Al", "N", "Ga", "N", "Ga", "N", "Al", "N"], "positions_A": [[1.221, 0.005, 1.793], [3.11, -0.0, 1.787], [3.692, 1.548, 0.881], [0.642, 1.55, 0.873], [1.219, 4.653, 4.477], [3.115, 4.652, 4.476], [3.702, 0.0, 3.579], [0.631, 0.003, 3.584], [1.219, 3.101, 7.169], [3.114, 3.099, 7.163], [3.702, 4.653, 6.27], [0.632, 4.654, 6.272], [1.233, 1.553, 9.865], [3.125, 1.553, 9.869], [3.707, 3.097, 8.952], [0.631, 3.099, 8.964], [1.221, 3.096, 1.789], [3.112, 3.101, 1.784], [3.707, 4.654, 0.896], [0.621, 4.653, 0.927], [1.219, 1.551, 4.481], [3.115, 1.551, 4.475], [3.702, 3.101, 3.578], [0.63, 3.099, 3.581], [1.219, 0.002, 7.171], [3.115, 0.003, 7.165], [3.703, 1.551, 6.266], [0.631, 1.551, 6.272], [1.224, 4.652, 9.854], [3.106, 4.653, 9.815], [3.707, 0.006, 8.957], [0.631, 0.004, 8.967], [6.191, 0.003, 1.809], [8.086, 0.003, 1.797], [8.687, 1.546, 0.898], [5.581, 1.547, 0.934], [6.188, 4.653, 4.482], [8.086, 4.652, 4.475], [8.675, 0.001, 3.585], [5.598, 0.0, 3.593], [6.189, 3.102, 7.161], [8.086, 3.102, 7.154], [8.675, 4.654, 6.264], [5.599, 4.654, 6.271], [6.179, 1.557, 9.85], [8.071, 1.555, 9.817], [8.678, 3.1, 8.939], [5.598, 3.102, 8.946], [6.19, 3.098, 1.802], [8.087, 3.098, 1.786], [8.675, 4.657, 0.905], [5.593, 4.656, 0.94], [6.188, 1.551, 4.483], [8.085, 1.552, 4.476], [8.674, 3.101, 3.58], [5.6, 3.101, 3.59], [6.188, 0.001, 7.166], [8.086, 0.001, 7.158], [8.675, 1.551, 6.264], [5.6, 1.551, 6.27], [6.192, 4.649, 9.839], [8.082, 4.65, 9.811], [8.677, 0.003, 8.946], [5.6, 0.001, 8.958], [1.25, -0.001, 12.58], [3.126, 0.034, 12.612], [3.7, 1.558, 11.675], [0.701, 1.555, 11.672], [1.249, 4.646, 15.331], [3.13, 4.647, 15.343], [3.689, 6.196, 14.411], [0.703, 6.165, 14.38], [1.239, 3.105, 12.594], [3.109, 3.068, 12.624], [3.704, 4.646, 11.666], [0.706, 4.651, 11.664], [1.241, 1.56, 15.326], [3.169, 1.556, 15.305], [3.705, 3.11, 14.408], [0.632, 3.144, 14.38], [6.178, 0.005, 12.566], [8.105, 0.001, 12.585], [8.699, 1.565, 11.656], [5.584, 1.593, 11.632], [6.181, 4.65, 15.33], [8.114, 4.619, 15.329], [8.712, 6.198, 14.406], [5.557, 6.201, 14.389], [6.187, 3.098, 12.576], [8.067, 3.1, 12.639], [8.698, 4.639, 11.654], [5.641, 4.613, 11.627], [6.189, 1.555, 15.317], [8.13, 1.583, 15.321], [8.696, 3.107, 14.405], [5.572, 3.106, 14.348], [1.251, 3.107, 18.077], [3.123, 3.138, 18.11], [3.688, 4.657, 17.158], [0.711, 4.655, 17.145], [1.235, 1.541, 20.817], [3.12, 1.543, 20.824], [3.684, 3.1, 19.911], [0.703, 3.07, 19.873], [1.24, 6.199, 18.085], [3.106, 6.166, 18.115], [3.705, 1.545, 17.169], [0.694, 1.55, 17.19], [1.24, 4.663, 20.828], [3.18, 4.659, 20.836], [3.7, -0.0, 19.902], [0.631, 0.034, 19.867], [6.179, 3.112, 18.088], [8.104, 3.107, 18.104], [8.71, 4.66, 17.163], [5.565, 4.69, 17.165], [6.188, 1.541, 20.834], [8.128, 1.512, 20.857], [8.709, 3.1, 19.927], [5.556, 3.099, 19.911], [6.189, 6.195, 18.084], [8.067, 6.196, 18.14], [8.695, 1.542, 17.17], [5.635, 1.516, 17.166], [6.186, 4.661, 20.834], [8.133, 4.69, 20.857], [8.692, 0.001, 19.912], [5.571, 0.002, 19.852]]}, "run_times": ["r²SCAN+rVV10 relaxation of a strained layer in VASP, 2 runs (4 to 32 atoms): 80 to 818 s each on 16 vCPUs (AMD EPYC).", "r²SCAN and HSE06 levels of a strained layer in VASP, 2 runs (4 to 32 atoms): 66 to 1,376 s each on 16 vCPUs (AMD EPYC, Intel Xeon).", "r²SCAN levels of a strained layer, without and with spin–orbit coupling, in VASP, 2 runs (4 to 32 atoms): 36 to 442 s each on 16 vCPUs (AMD EPYC).", "r²SCAN relaxation of the superlattice in VASP (128 atoms): 941 s on 60 vCPUs (Intel Xeon)."]}